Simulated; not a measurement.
{"property": "formation energy and charge levels of a defect in a 2D semiconductor or insulator", "host": "monolayer h-BN (honeycomb)", "formula": "BN", "defect": "Zr on a site of N", "symbol": "Zr_N", "series": ["Atoms on a site of N, in monolayer h-BN, with what is put in changing", "Monolayers with Zr on the site of an anion, with the host changing"], "method": "Plane-wave PAW DFT in our DFT code, on a free-standing monolayer that repeats only in its plane, with no symmetry and no vibrations. r²SCAN+rVV10 made 81 rough relaxations in a cell of 50 sites at one k-point, from different sites, remade bonds, random moves and net spins, and from the lowest neutral shapes among 120 relaxations in a learned potential. The search had no starts from the learned potential PET-MAD. In 3,051 other cases its starts gave a neutral form over 0.1 eV (4% of a typical gap) below the other first starts' in 1.0%, and such a form of another defect in 2.4%. That test covered only neutral states. r²SCAN+rVV10 relaxed the lowest few at each charge in the main cell of 162 sites at Γ, and HSE06, which has no dispersion here, relaxed the lowest few of those, and each charge's shape at the next. r²SCAN+rVV10 also tried HSE06's lowest. rev-vdW-DF2 relaxed only r²SCAN+rVV10's lowest, or failing that HSE06's. Each of these three functionals has its own lattice, which is held. Forces were brought under 0.025 eV/Å. The charges from −2 to +2 were tried. The screened hybrid is a single point on HSE06's structure. It is r²SCAN with a share of exact exchange that follows the sheet's calculated screening, from 18% at short range to 100% at long range. Spin–orbit coupling is only in the values that name it, which are single points with any moment along the normal. Each listed charge's lowest state in the main cell was tested by our DFT code's search for lower electronic states. A charged cell is corrected to a lone defect by our own form of the dielectric-slab correction (after Komsa and others, Phys. Rev. X 4, 031044), with r²SCAN+rVV10's static polarisabilities and the far atoms' potentials. The large cell has 288 sites. VASP 6.6.1 repeated r²SCAN+rVV10's structures as single points.", "lab_check_and_known_error": "This kind missed its lab check for levels, sites and ionisation energies, and passed it for the type of doping. The levels were measured by tunnelling in Mo and W dichalcogenides on substrates, while these sheets are free, and are themselves uncertain by 0.1 to 0.35 eV. With spin–orbit shifts added, HSE06's one-electron levels missed 21 measured depths by 0.30 eV on average (14% of the gap, against a mark of 10%), mostly by being shallower, and ordered 87% of clearly different pairs rightly. Its charge transition levels missed 12 by 0.29 eV (15%), the screened hybrid's by 0.27 (14%), and both ordered only 55% rightly. HSE06 had the measured type of doping in 24 of 26 cases, and the site, shape or spin in 10 of 14, some of them measured on thicker crystals, and two hosts' ionisation energies missed by 3% on average. Before doubtful measurements were set aside those were 25 of 29, 10 of 15 and, for three hosts, 6%. No formation energy was checked against a measurement. In r²SCAN+rVV10, and mostly in Mo and W dichalcogenides, a cell about twice as large moved formation energies and levels by 0.02 eV on average (under 1% of the mean energy or gap), though a shallow carrier's can move by 0.2. In that functional VASP repeated 49 formation energies to 0.02 eV on average (0.7% of their mean size), and 99 levels to under 0.01 eV (0.3% of the gap). In 59 cases from across this kind, a search with three times the starts found an HSE06 state that was over 0.1 eV lower (4% of a typical gap) at 10 of 195 charges, by up to 0.85 eV, though at none in a Mo or W dichalcogenide.", "definitions": "A defect counts as named while its guests stay near their sites and no other atom leaves its own by most of a bond. Other defects of the same atoms, such as swaps, weren't searched in full. Charge transition levels are thermodynamic, between the lowest shapes and spins found at each charge, and include the weakly screened energy of charging a sheet in vacuum. Of the band gaps, only the screened hybrid's and G₀W₀'s have that energy too, so a level just beyond another method's edge (a negative depth) can be inside a free sheet's gap. The screened hybrid's depths can be a few tenths of an eV too large, as its gap is mostly wider than G₀W₀'s and lacks spin–orbit coupling. A substrate or a dielectric would narrow the gap, and make donors and acceptors shallower. A carrier spreads over the cell if its mean weight on the outer half of the atoms is over 60% of that on all. A charge that is only such a carrier isn't counted, and a method that doesn't hold a charge has no value for its levels. A defect that is positive at mid-gap acts as a donor, and one that is negative as an acceptor, while a neutral one may still be a deep trap. There two charges are given where a level lies within 0.1 eV, and a neutral defect's spread carrier counts as given up. The screening length is 2π times the in-plane polarisability. One-electron levels are Kohn–Sham eigenvalues above that method's valence band, aligned by the far atoms with no charge correction. They're among the ten bands on either side of the last filled one, less those that spread over the cell. Without spin or spin–orbit coupling each holds two electrons. HSE06's solid reservoirs have r²SCAN+rVV10's cells, which are scaled to its own minimum unless they hold layers, chains or molecules. In a limit that is rich in one of the host's elements, the monolayer sets the other's, and no further compound is considered. A method in which the monolayer is unstable against its elements has no such limits. Heights count from the bent sheet, and nearest atoms are in Å from the defect's middle, with z along the normal. Moments are Hirshfeld's. A small v is a vacancy.", "notes": ["The bottom of this sheet's conduction band is a weakly bound state near the vacuum level, so depths from it are less sure.", "In HSE06 and r²SCAN+rVV10 neutral Zr_N is metastable, since the same atoms are lower as another defect, which is described at the end. No barrier between them was calculated, and no other neutral value is of that form.", "Zr_N(-1) bends or strains the whole cell, so its energy depends on the cell's size.", "At the charge -2, HSE06 didn't hold a further electron at the defect."], "host_values": {"lattice_constants_Å": {"HSE06": [2.495], "r²SCAN+rVV10": [2.499], "rev-vdW-DF2": [2.509]}, "bonds_in_HSE06_Å": {"B–N": [1.44]}, "band_gap_eV": {"HSE06": 5.67, "screened hybrid": 7.72, "r²SCAN+rVV10": 5.21, "rev-vdW-DF2": 4.36, "r²SCAN+rVV10 with spin–orbit coupling": 5.21, "G₀W₀ from r²SCAN, on HSE06's structure": 7.34}, "valence_band_from_the_vacuum_eV": {"HSE06": -6.57, "screened hybrid": -7.85, "r²SCAN+rVV10": -6.04, "rev-vdW-DF2": -5.97, "r²SCAN+rVV10 with spin–orbit coupling": -6.04}, "static_screening_length_in_r²SCAN+rVV10_Å": 8.6, "formation_energy_eV_per_formula_unit": {"HSE06": -2.67, "r²SCAN+rVV10": -2.69, "rev-vdW-DF2": -2.55}}, "formation_energy_when_neutral_eV": {"caution": "Some of these results are doubtful; see the notes after them.", "from hcp Zr and N₂ gas": {"HSE06": 10.1, "r²SCAN+rVV10": 10.3, "rev-vdW-DF2": 9.89, "r²SCAN+rVV10 in the large cell": 10.3, "r²SCAN+rVV10 in VASP": 10.31}, "on the two limits": "They are lower bounds, since a guest's own compounds with the host's elements may form first, which can raise them by several eV.", "B-rich, with Zr from hcp Zr": {"HSE06": 7.43, "r²SCAN+rVV10": 7.62, "rev-vdW-DF2": 7.34}, "N-rich, with Zr from hcp Zr": {"HSE06": 10.1, "r²SCAN+rVV10": 10.3, "rev-vdW-DF2": 9.89}, "notes_on_the_results": {"caution": ["At the charge 0 the same atoms were 0.8 eV lower as another defect, in HSE06, which isn't counted. The defect bends or strains the whole cell, so its energies depend on the cell's size, and a substrate would change them."]}}, "charge_with_the_Fermi_level_at_mid_gap": {"HSE06": "0", "screened hybrid": "0", "r²SCAN+rVV10": "0", "rev-vdW-DF2": "0"}, "charges_stable_within_the_gap": {"HSE06": [1, 0, -1], "screened hybrid": [2, 1, 0, -1]}, "charge_transition_levels": [{"transition": "(+2/+1)", "caution": "Some of these results are doubtful; see the notes after them.", "from_the_vacuum_eV": {"HSE06": -7.55, "screened hybrid": -7.57, "r²SCAN+rVV10": -7.42, "rev-vdW-DF2": -7.62, "r²SCAN+rVV10 with spin–orbit coupling": -7.42, "r²SCAN+rVV10 in the large cell": -7.41, "r²SCAN+rVV10 in VASP": -7.42}, "above_the_valence_band_eV": {"HSE06": -0.98, "screened hybrid": 0.27, "r²SCAN+rVV10": -1.38, "rev-vdW-DF2": -1.65, "r²SCAN+rVV10 with spin–orbit coupling": -1.38, "r²SCAN+rVV10 in the large cell": -1.37}, "below_the_conduction_band_eV": {"HSE06": 6.65, "screened hybrid": 7.45, "r²SCAN+rVV10": 6.58, "rev-vdW-DF2": 6.01, "r²SCAN+rVV10 with spin–orbit coupling": 6.59, "r²SCAN+rVV10 in the large cell": 6.58}, "notes_on_the_results": {"caution": ["At the charge +1 the same atoms were 0.6 eV lower as another defect, in r²SCAN+rVV10's rough search, which isn't counted."]}}, {"transition": "(+1/0)", "caution": "Some of these results are doubtful; see the notes after them.", "from_the_vacuum_eV": {"HSE06": -4.84, "screened hybrid": -4.88, "r²SCAN+rVV10": -4.84, "rev-vdW-DF2": -5.06, "r²SCAN+rVV10 with spin–orbit coupling": -4.84, "r²SCAN+rVV10 in the large cell": -4.83, "r²SCAN+rVV10 in VASP": -4.82}, "above_the_valence_band_eV": {"HSE06": 1.73, "screened hybrid": 2.97, "r²SCAN+rVV10": 1.2, "rev-vdW-DF2": 0.91, "r²SCAN+rVV10 with spin–orbit coupling": 1.2, "r²SCAN+rVV10 in the large cell": 1.21}, "below_the_conduction_band_eV": {"HSE06": 3.94, "screened hybrid": 4.75, "r²SCAN+rVV10": 4.0, "rev-vdW-DF2": 3.45, "r²SCAN+rVV10 with spin–orbit coupling": 4.0, "r²SCAN+rVV10 in the large cell": 3.99}, "notes_on_the_results": {"caution": ["At the charge +1 the same atoms were 0.6 eV lower as another defect, in r²SCAN+rVV10's rough search, which isn't counted. At the charge 0 the same atoms were 0.8 eV lower as another defect, in HSE06, which isn't counted."]}}, {"transition": "(0/-1)", "caution": "Some of these results are doubtful; see the notes after them.", "from_the_vacuum_eV": {"HSE06": -2.29, "screened hybrid": -2.24, "r²SCAN+rVV10": -2.26, "rev-vdW-DF2": -2.64, "r²SCAN+rVV10 with spin–orbit coupling": -2.26, "r²SCAN+rVV10 in the large cell": -2.27, "r²SCAN+rVV10 in VASP": -2.24}, "above_the_valence_band_eV": {"HSE06": 4.28, "screened hybrid": 5.61, "r²SCAN+rVV10": 3.78, "rev-vdW-DF2": 3.33, "r²SCAN+rVV10 with spin–orbit coupling": 3.78, "r²SCAN+rVV10 in the large cell": 3.77}, "below_the_conduction_band_eV": {"HSE06": 1.39, "screened hybrid": 2.11, "r²SCAN+rVV10": 1.43, "rev-vdW-DF2": 1.03, "r²SCAN+rVV10 with spin–orbit coupling": 1.43, "r²SCAN+rVV10 in the large cell": 1.44}, "notes_on_the_results": {"caution": ["At the charge 0 the same atoms were 0.8 eV lower as another defect, in HSE06, which isn't counted."]}}], "agreement_of_the_methods": "HSE06, r²SCAN+rVV10 and rev-vdW-DF2 agree on the sign of the formation energy from the elements, and span 0.41 eV, or 4% of the largest. HSE06, screened hybrid, r²SCAN+rVV10 and rev-vdW-DF2 agree on its charge at mid-gap. From the vacuum, the 4 functionals' (+2/+1) levels span 0.20 eV, or 4% of HSE06's gap. From the vacuum, the 4 functionals' (+1/0) levels span 0.22 eV, or 4% of HSE06's gap. From the vacuum, the 4 functionals' (0/-1) levels span 0.40 eV, or 7% of HSE06's gap.", "states": [{"charge": 2, "method": "HSE06", "net_spin_μB": 1, "structure": "One Zr lies 1.70 Å along the normal and 0.80 Å sideways from a site of N, with 4 B at 2.18 (×2), 2.67 and 2.74 Å and 2 N at 2.42 Å. The sheet bends by 0.5 Å across the cell.", "largest_moments_μB": ["Zr 0.68", "B 0.12"], "Bader_charges_e": ["Zr +1.38"], "one_electron_levels_in_the_gap_eV": {"HSE06": ["1.21: up, empty, 52% on Zr, 30% on B, 18% on N", "2.20: up, empty, 82% on Zr, 10% on B, 8% on N", "2.62: up, empty, 77% on Zr, 11% on B, 11% on N", "2.86: up, empty, 78% on Zr, 15% on B, 7% on N", "3.37: up, empty, 55% on B, 25% on Zr, 20% on N", "4.17: up, empty, 44% on Zr, 36% on B, 19% on N", "4.90: up, empty, 69% on B, 23% on N, 8% on Zr", "4.99: up, empty, 65% on B, 18% on N, 16% on Zr", "5.18: up, empty, 68% on B, 29% on N", "5.40: up, empty, 64% on B, 29% on N, 7% on Zr", "1.41: down, empty, 50% on Zr, 32% on B, 19% on N", "1.69: down, empty, 51% on Zr, 34% on B, 15% on N", "2.50: down, empty, 82% on Zr, 10% on B, 8% on N", "2.86: down, empty, 77% on Zr, 12% on B, 11% on N", "3.12: down, empty, 77% on Zr, 15% on B, 7% on N", "3.59: down, empty, 55% on B, 24% on Zr, 20% on N", "4.23: down, empty, 41% on Zr, 40% on B, 19% on N", "4.92: down, empty, 65% on B, 24% on N, 11% on Zr", "5.14: down, empty, 69% on B, 21% on N, 10% on Zr", "5.24: down, empty, 68% on B, 29% on N"], "r²SCAN+rVV10 with spin–orbit coupling": ["0.46: empty", "0.66: empty", "0.97: empty", "1.67: empty", "1.78: empty", "2.02: empty", "2.11: empty", "2.24: empty", "2.46: empty", "2.63: empty", "2.89: empty", "3.52: empty", "3.61: empty", "4.15 (×2): empty", "4.31: empty", "4.44 (×2): empty", "4.52: empty", "4.67: empty"]}, "charge_correction_eV": 3.8, "nearest_atoms": ["Zr -0.35 -0.20 2.04", "B 1.61 0.93 0.48", "B 0.45 -1.34 0.36", "B -0.94 1.06 0.37", "N -2.12 0.23 0.46", "N -0.86 -1.95 0.46", "N 2.81 0.18 0.36", "N 1.56 2.34 0.36", "N 1.63 -2.00 0.11", "N -0.92 2.41 0.11", "B -2.16 -1.25 0.38", "B 2.88 -1.26 0.19", "B 0.35 3.12 0.19"], "next_states_found": [{"higher_by_eV": {"HSE06": 0.15}, "net_spin_μB": 3, "structure": "One Zr lies 1.83 Å along the normal and 0.86 Å sideways from a site of N, with 4 B at 2.29 (×2), 2.73 and 2.85 Å and 2 N at 2.49 Å. The sheet bends by 0.4 Å across the cell."}]}, {"charge": 1, "method": "HSE06", "net_spin_μB": 0, "structure": "One Zr lies 1.75 Å along the normal and 0.43 Å sideways from a site of N, with 3 B at 2.16 and 2.28 (×2) Å and 2 N at 2.83 Å. The sheet bends by 0.5 Å across the cell.", "Bader_charges_e": ["Zr +1.20"], "one_electron_levels_in_the_gap_eV": {"HSE06": ["0.46 (×2): filled, 42% on Zr, 36% on B, 22% on N", "2.69: empty, 56% on Zr, 28% on B, 16% on N", "3.43: empty, 72% on Zr, 18% on B, 10% on N", "3.47: empty, 72% on Zr, 18% on B, 10% on N", "4.03: empty, 72% on Zr, 19% on B, 9% on N", "4.41: empty, 47% on B, 36% on Zr, 17% on N", "4.90: empty, 45% on Zr, 31% on B, 24% on N", "5.25: empty, 41% on B, 36% on Zr, 23% on N"], "r²SCAN+rVV10 with spin–orbit coupling": ["0.45 (×4): filled", "2.07 (×2): empty", "2.53 (×2): empty", "2.63 (×2): empty", "3.45 (×2): empty", "3.59 (×2): empty", "4.32 (×2): empty", "4.74 (×2): empty", "5.03 (×4): empty", "5.20 (×2): empty"]}, "charge_correction_eV": 1.01, "nearest_atoms": ["Zr 0.00 -0.21 2.17", "B 0.00 -1.25 0.28", "B -1.33 0.96 0.74", "B 1.33 0.96 0.74", "N 1.25 -1.94 0.31", "N -1.25 -1.94 0.31", "N -1.26 2.37 0.50", "N 1.26 2.37 0.50", "N 2.53 0.22 0.42", "N -2.53 0.22 0.42", "B 0.00 3.10 0.46", "B 2.53 -1.21 0.30", "B -2.53 -1.21 0.30"], "next_states_found": [{"higher_by_eV": {"HSE06": 0.02}, "net_spin_μB": 0, "structure": "One Zr lies 1.81 Å along the normal and 0.07 Å sideways from a site of N, with 3 B at 2.23 and 2.25 (×2) Å. The sheet bends by 0.6 Å across the cell."}, {"higher_by_eV": {"HSE06": 0.15}, "net_spin_μB": 2, "structure": "One Zr lies 1.74 Å along the normal and 0.75 Å sideways from a site of N, with 4 B at 2.16 (×2), 2.64 and 2.74 Å and 2 N at 2.50 Å. The sheet bends by 0.5 Å across the cell."}]}, {"charge": 0, "method": "HSE06", "net_spin_μB": 1, "structure": "One Zr lies 1.94 Å along the normal from a site of N, with 3 B at 2.28 Å. The sheet bends by 0.7 Å across the cell.", "largest_moments_μB": ["Zr 0.63", "B 0.06", "B 0.06", "B 0.06"], "Bader_charges_e": ["Zr +0.96"], "one_electron_levels_in_the_gap_eV": {"HSE06": ["1.48 (×2): up, filled, 40% on B, 40% on Zr, 20% on N", "2.34: up, filled, 54% on Zr, 30% on B, 15% on N", "4.35 (×2): up, empty, 72% on Zr, 20% on B, 8% on N", "4.57: up, empty, 80% on Zr, 16% on B, 5% on N", "5.09 (×2): up, empty, 55% on Zr, 26% on B, 19% on N", "1.60 (×2): down, filled, 42% on B, 39% on Zr, 18% on N", "3.52: down, empty, 51% on Zr, 35% on B, 14% on N", "4.75 (×2): down, empty, 71% on Zr, 21% on B, 8% on N", "4.95: down, empty, 75% on Zr, 19% on B, 5% on N", "5.54 (×2): down, empty, 46% on Zr, 30% on B, 24% on N"], "r²SCAN+rVV10 with spin–orbit coupling": ["1.42 (×2): filled", "1.54 (×2): filled", "1.96: filled", "2.93: empty", "3.44: empty", "3.48: empty", "3.86: empty", "3.91: empty", "3.97: empty", "4.33: empty", "4.42: empty", "4.46: empty", "4.95: empty", "5.00: empty", "5.04: empty", "5.12: empty"]}, "nearest_atoms": ["Zr 0.00 0.00 2.58", "B 1.32 0.76 0.88", "B 0.00 -1.52 0.89", "B -1.32 0.76 0.89", "N 2.51 0.00 0.52", "N 1.26 2.17 0.52", "N -1.26 2.17 0.52", "N 1.25 -2.18 0.52", "N -2.51 0.00 0.52", "N -1.25 -2.18 0.52", "B 0.00 2.88 0.44", "B 2.50 -1.44 0.44", "B -2.50 -1.44 0.45"]}, {"charge": -1, "method": "HSE06", "net_spin_μB": 0, "structure": "One Zr lies 2.01 Å along the normal from a site of N, with 3 B at 2.28 Å. The sheet bends by 0.7 Å across the cell.", "Bader_charges_e": ["Zr +0.67"], "one_electron_levels_in_the_gap_eV": {"HSE06": ["0.33: filled, 58% on B, 30% on N, 13% on Zr", "0.48: filled, 85% on N, 15% on B", "2.63 (×2): filled, 46% on B, 37% on Zr, 17% on N", "3.60: filled, 52% on Zr, 35% on B, 13% on N", "5.30: empty, 69% on Zr, 23% on B, 9% on N", "5.58 (×2): empty, 58% on Zr, 26% on B, 15% on N"], "r²SCAN+rVV10 with spin–orbit coupling": ["0.33 (×2): filled", "0.47 (×2): filled", "2.50 (×4): filled", "3.22 (×2): filled", "4.72 (×4): empty", "4.76 (×2): empty"]}, "charge_correction_eV": 0.94, "nearest_atoms": ["Zr 0.00 0.00 2.71", "B 0.00 -1.50 0.98", "B 1.30 0.75 0.99", "B -1.29 0.75 0.98", "N 1.25 -2.17 0.54", "N -2.50 0.00 0.54", "N -1.25 -2.17 0.54", "N -1.25 2.17 0.54", "N 2.50 0.00 0.55", "N 1.25 2.17 0.55", "B 2.49 -1.43 0.45", "B -2.48 -1.43 0.45", "B 0.00 2.87 0.46"]}], "lowest_neutral_shapes_of_the_search": [{"method": "r²SCAN+rVV10, roughly, in the small cell", "above_the_lowest_eV": 0.0, "net_spin_μB": 1, "structure": "One Zr lies 1.94 Å along the normal from a site of N, with 3 B at 2.28 Å. The sheet bends by 0.4 Å across the cell."}, {"method": "r²SCAN+rVV10, roughly, in the small cell", "above_the_lowest_eV": 0.72, "net_spin_μB": 1, "structure": "One B lies 0.72 Å along the normal and 0.79 Å sideways from a site of N, with 1 N at 1.64 Å, 1 B at 1.68 Å and 1 Zr at 2.13 Å. From it, that site's other neighbours are 1 B at 2.51 Å. One Zr lies 1.31 Å along the normal and 0.48 Å sideways from a site of B, with 2 N at 2.04 and 2.32 Å and 5 B at 2.13, 2.33, 2.75, 2.86 and 3.01 Å. Those two sites are 1.44 Å apart. The sheet bends by 0.6 Å across the cell."}, {"method": "r²SCAN+rVV10, roughly, in the small cell", "above_the_lowest_eV": 0.91, "net_spin_μB": 1, "structure": "One Zr lies 1.87 Å along the normal and 1.12 Å sideways from a site of N, with 4 B at 2.18, 2.43, 2.95 and 3.01 Å and 2 N at 2.39 and 2.48 Å. Of the host's atoms, these have drawn together: B–B from 2.50 to 1.90 Å. The sheet bends by 0.3 Å across the cell."}], "the_same_neutral_atoms_as_another_defect": {"lower_by_eV": {"HSE06": 0.79, "r²SCAN+rVV10": 1.1}, "method": "HSE06", "net_spin_μB": 1, "structure": "One B lies 0.89 Å along the normal and 0.12 Å sideways from a site of N, with 2 B at 1.60 Å and 1 Zr at 2.20 Å. One Zr lies 0.90 Å along the normal and 0.63 Å sideways from a site of B, with 4 N at 2.00 (×2) and 2.83 (×2) Å and 5 B at 2.20, 2.52 (×2) and 2.76 (×2) Å. Those two sites are 1.44 Å apart. The sheet bends by 0.6 Å across the cell."}, "run_times": ["r²SCAN+rVV10 single point in our DFT code (50 atoms): 9 s on 4 vCPUs (AMD EPYC).", "r²SCAN+rVV10 rough relaxations of the search, up to eight in turn, in our DFT code, 21 runs (50 atoms): 44 to 6,441 s each on 4 vCPUs (AMD EPYC 9755).", "relaxations with a learned potential, and not DFT (50 atoms): 4 s on one shared H100.", "r²SCAN+rVV10 single point in our DFT code, 6 runs (162 atoms): 28 to 154 s each on 16 vCPUs (AMD EPYC, AMD EPYC 9755, Intel Xeon 6975P-C).", "r²SCAN+rVV10 relaxation in our DFT code, 14 runs (162 atoms): 128 to 3,153 s each on 16 vCPUs (AMD EPYC 9755, Intel Xeon 6975P-C).", "HSE06 single point in our DFT code (162 atoms): 16 s on one H200.", "HSE06 relaxation in our DFT code, 14 runs (162 atoms): 12 to 132 s each on one H100.", "r²SCAN+rVV10 search for a lower electronic state in our DFT code, 7 runs (162 atoms): 223 to 597 s each on 16 vCPUs (AMD EPYC 9755, Intel Xeon 6975P-C, Intel Xeon Platinum 8488C).", "HSE06 search for a lower electronic state in our DFT code, 6 runs (162 atoms): 31 to 150 s each on one H100.", "screened hybrid single point in our DFT code (162 atoms): 33 s on one H200.", "screened hybrid single point with a search for a lower electronic state in our DFT code, 4 runs (162 atoms): 52 to 121 s each on one H100.", "rev-vdW-DF2 single point in our DFT code (162 atoms): 27 s on 16 vCPUs (AMD EPYC).", "rev-vdW-DF2 relaxation with a search for a lower electronic state in our DFT code, 4 runs (162 atoms): 167 to 413 s each on 16 vCPUs (AMD EPYC 9755).", "r²SCAN+rVV10 spin–orbit single point in our DFT code (162 atoms): 14 s on one H200.", "r²SCAN+rVV10 spin–orbit single point with a search for a lower electronic state in our DFT code, 4 runs (162 atoms): 16 to 45 s each on one H100.", "r²SCAN+rVV10 single point in our DFT code (288 atoms): 11 s on one H200.", "r²SCAN+rVV10 relaxation in our DFT code, 4 runs (288 atoms): 16 to 83 s each on one H100."]}